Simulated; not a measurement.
{"material": "Bi(0001) on Ca-ended CaSnO₃(010) (orthorhombic perovskite structure)", "family": "metal films on oxides and halides", "design": {"metal": "Bi(0001)", "substrate": "CaSnO3(010):Ca"}, "interface": "Bi(0001) on Ca-ended CaSnO₃(010) (orthorhombic perovskite structure)", "metal_structure": "α-arsenic", "model": "A clean film on a clean face, at 0 K. It is strained to a common cell with at least six of its atoms to a layer, and never to a smaller one or a multiple of that, even where the two lattices match, so it usually meets the face at many different sites. The work of adhesion is the work to part them, or twice the metal's surface energy if that is less. The contact angle follows from it by the Young–Dupré equation.", "method": "r²SCAN+rVV10 with PAW at 450 eV, in the DFT code. The learned potential PET-MAD searched for the face's reconstruction and the film's placing, and DFT relaxed the lowest that it found, with the ceramic's lower half held and the film's outer layers rigid. There is no dipole correction. Each material's crystal and surface energy, and an insulator's band edges, were calculated once beforehand, and aren't among this design's timed runs.", "check_against_measurements": {"summary": "The work of adhesion was compared with published wetting, mostly read at second hand (Harding 1970, Ogino 1973, Li 1992, Gladkikh 2015, and others). Nearly all is of liquid drops, whose works were divided by 0.78, the median ratio of the liquids' measured tensions to the calculated surface energies. On 46 pairs, changes were 0.73 J/m² off, against 0.84 for predicting none, but changes of substrate alone were no better than predicting none, and Fe, Co and Ni on silica came out about 1 J/m² too low. So the least change is supported only for a change of metal. A single contact angle, fitted to all pairs, does better, at 0.60. Pairs that reacted in the laboratory were left out, though some are allowed here, such as Ti on MgO. The angle was not scored, and the height and the barrier are unchecked. Three pairs that were found later, on Y₂O₃ and BaTiO₃, were missed by 0.4 to 0.6 J/m², and leave those figures nearly as they are. Only 16 of the listed crystals were compared, so the rest are unchecked, as are films of Sb, Bi and compounds.", "properties": {"work of adhesion": {"bar": "missed, with an error in a change of 0.73 J/m² where at most 0.45 was allowed, and 73% of signs right where 80% were needed", "least_change_taken_as_resolved": "0.8 J/m²"}}, "failed": {"a work of adhesion's change between two substrates": "an error in a change of 0.68 J/m², against a bar of 0.45 and 0.60 for predicting no change"}}, "warnings": ["This face's ending names its highest atoms, or an ionic crystal's highest cation, which needn't make up its whole outer plane.", "There is no spin–orbit coupling, which weakens the bonds of metallic bismuth, and lowers the conduction edge of a compound of lead or bismuth."], "work_of_adhesion_J_per_m2": 0.4, "work_to_part_J_per_m2": 0.4, "work_to_part_before_sides_relax_J_per_m2": 0.45, "work_to_part_by_PET_MAD_J_per_m2": 0.19, "given_back_as_sides_relax_J_per_m2": {"film": 0.03, "ceramic": 0.03}, "contact_angle_degrees": 74, "metal_surface_energy_J_per_m2": 0.31, "ceramic_surface_energy_mean_of_both_faces_J_per_m2": 1.57, "first_layer_above_highest_ceramic_atom_angstrom": 2.66, "first_layer_to_nearest_ceramic_atom": {"Bi–Ca": {"least_angstrom": 3.53, "mean_angstrom": 3.64, "film_atoms": 7, "film_atoms_near_the_least": 7, "near_means_within_angstrom": 0.35}, "Bi–O": {"least_angstrom": 2.5, "mean_angstrom": 3.03, "film_atoms": 7, "film_atoms_near_the_least": 2, "near_means_within_angstrom": 0.35}, "Bi–Sn": {"least_angstrom": 4.38, "mean_angstrom": 4.81, "film_atoms": 7, "film_atoms_near_the_least": 3, "near_means_within_angstrom": 0.35}}, "in_the_top_angstrom_of_a_cell_of_the_bare_face": "2 O and 2 Ca", "area_angstrom2": 124.7, "film_principal_strains": [0.0615, -0.0518], "angle_as_laid_between_film_shortest_in_plane_bond_and_face_shortest_repeat_degrees": 9.8, "k_mesh": [3, 3, 1], "electron_barrier_with_HSE06_edges_eV": 1.29, "ceramic_HSE06_gap_on_its_mesh_eV": 4.28, "barrier_range_over_the_middle_atoms_eV": 0.13, "barrier_definition": "The bulk's HSE06 conduction edge, lined up on the electrostatic potential at the slab's middle atoms, less the slab's r²SCAN+rVV10 Fermi level. The range is the span of those atoms' line-ups. That span is between single sites of a thin, relaxed slab, and isn't the mean's error. In 173 test designs the innermost atoms alone moved the mean by at most about 0.25 eV.", "bulk_HSE06_and_r2SCAN_edges_seconds_on_16_CPUs": 194, "crystals": ["CaSnO₃ is indexed in Pnma, with a = 5.670 Å, b = 7.870 Å, c = 5.498 Å, as DFT relaxed it. It started from the Crystallography Open Database's entry 9015404, which PET-MAD relaxed first.", "Bi is indexed in R-3m, with a = 4.521 Å, c = 12.034 Å, as DFT relaxed it. It started from the Crystallography Open Database's entry 9009658, which PET-MAD relaxed first."], "structure_relaxed_by_PET_MAD": {"cell_angstrom": [[0.0, 11.341, 0.0], [-10.995, -5.67, 0.0], [0.0, 0.0, 37.773]], "elements": ["Ca", "Ca", "Ca", "Ca", "Ca", "Ca", "Ca", "Ca", "O", "O", "O", "O", "O", "O", "O", "O", "O", "O", "O", "O", "O", "O", "O", "O", "Sn", "Sn", "Sn", "Sn", "Sn", "Sn", "Sn", "Sn", "O", "O", "O", "O", "O", "O", "O", "O", "Ca", "Ca", "Ca", "Ca", "Ca", "Ca", "Ca", "Ca", "O", "O", "O", "O", "O", "O", "O", "O", "O", "O", "O", "O", "O", "O", "O", "O", "Sn", "Sn", "Sn", "Sn", "Sn", "Sn", "Sn", "Sn", "O", "O", "O", "O", "O", "O", "O", "O", "Ca", "Ca", "Ca", "Ca", "Ca", "Ca", "Ca", "Ca", "O", "O", "O", "O", "O", "O", "O", "O", "O", "O", "O", "O", "O", "O", "O", "O", "Sn", "Sn", "Sn", "Sn", "Sn", "Sn", "Sn", "Sn", "O", "O", "O", "O", "O", "O", "O", "O", "Ca", "Ca", "Ca", "Ca", "Ca", "Ca", "Ca", "Ca", "O", "O", "O", "O", "O", "O", "O", "O", "O", "O", "O", "O", "O", "O", "O", "O", "Sn", "Sn", "Sn", "Sn", "Sn", "Sn", "Sn", "Sn", "O", "O", "O", "O", "O", "O", "O", "O", "Bi", "Bi", "Bi", "Bi", "Bi", "Bi", "Bi", "Bi", "Bi", "Bi", "Bi", "Bi", "Bi", "Bi", "Bi", "Bi", "Bi", "Bi", "Bi", "Bi", "Bi", "Bi", "Bi", "Bi", "Bi", "Bi", "Bi", "Bi", "Bi", "Bi", "Bi", "Bi", "Bi", "Bi", "Bi", "Bi", "Bi", "Bi", "Bi", "Bi", "Bi", "Bi"], "positions_angstrom": [[-2.747, -0.37, 19.54], [-2.703, 5.343, 19.534], [-8.104, 5.253, 19.579], [-8.142, -0.229, 19.57], [-5.434, 8.099, 19.537], [-5.556, 2.541, 19.542], [-0.117, 8.098, 19.557], [-0.189, 2.561, 19.587], [-2.288, 8.726, 19.696], [-2.385, 3.074, 19.696], [-7.726, 3.019, 19.684], [-7.614, -2.531, 19.812], [-0.55, 5.861, 19.687], [-0.585, 0.275, 19.802], [-5.952, 0.272, 19.718], [-5.94, 5.866, 19.697], [-3.808, 6.786, 18.12], [-3.79, 1.087, 18.101], [-9.332, 1.132, 18.173], [-9.316, -4.514, 18.346], [-4.44, -1.715, 18.146], [-4.489, 3.922, 18.053], [-9.944, 3.982, 18.256], [-9.892, -1.699, 18.289], [-2.74, 8.506, 17.723], [-2.779, 2.826, 17.714], [-8.272, 2.836, 17.742], [-8.263, -2.836, 17.79], [-5.495, 0.002, 17.73], [-5.508, 5.663, 17.718], [-10.972, 5.686, 17.795], [-10.99, -0.022, 17.748], [-1.685, 10.267, 17.349], [-1.696, 4.55, 17.3], [-7.242, 4.6, 17.317], [-7.226, -1.088, 17.382], [-1.041, 7.406, 17.306], [-1.011, 1.765, 17.39], [-6.567, 1.724, 17.299], [-6.553, 7.436, 17.372], [-2.681, 5.977, 15.736], [-2.695, 0.283, 15.743], [-8.172, 0.308, 15.748], [-8.178, 5.974, 15.702], [-0.084, 8.826, 15.734], [-0.083, 3.125, 15.726], [-5.562, 3.139, 15.737], [-5.57, -2.541, 15.744], [-3.305, 8.306, 15.754], [-3.301, 2.595, 15.743], [-8.83, 2.625, 15.769], [-8.815, -3.06, 15.804], [-4.955, -0.234, 15.755], [-4.952, 5.478, 15.747], [-10.429, 5.478, 15.801], [-10.422, -0.247, 15.777], [-1.091, 7.351, 14.221], [-1.092, 1.678, 14.219], [-6.593, 1.682, 14.22], [-6.598, 7.353, 14.226], [-1.651, 10.186, 14.226], [-1.661, 4.517, 14.215], [-7.157, 4.516, 14.209], [-7.163, -1.154, 14.229], [-5.506, -0.008, 13.77], [-5.503, 5.665, 13.764], [-10.998, -5.674, 13.784], [-11.0, -0.008, 13.78], [-2.745, 8.499, 13.767], [-2.748, 2.824, 13.764], [-8.245, 2.826, 13.775], [-8.248, -2.837, 13.786], [-4.418, -1.71, 13.365], [-4.421, 3.96, 13.372], [-9.92, 3.962, 13.382], [-9.924, -1.719, 13.38], [-3.83, 6.798, 13.366], [-3.831, 1.121, 13.364], [-9.325, 1.119, 13.378], [-9.319, -4.55, 13.387], [-2.827, -0.307, 11.799], [-2.827, 5.364, 11.799], [-8.324, 5.364, 11.799], [-8.324, -0.307, 11.799], [-5.42, 8.199, 11.799], [-5.42, 2.528, 11.799], [-10.917, 2.528, 11.799], [-10.917, -3.142, 11.799], [-2.176, 8.724, 11.799], [-2.176, 3.053, 11.799], [-7.674, 3.053, 11.799], [-7.674, -2.617, 11.799], [-0.573, 5.888, 11.799], [-0.573, 0.218, 11.799], [-6.07, 0.218, 11.799], [-6.07, 5.888, 11.799], [-3.844, 6.813, 10.271], [-3.844, 1.143, 10.271], [-9.342, 1.143, 10.271], [-9.342, -4.527, 10.271], [-4.403, -1.692, 10.271], [-4.403, 3.978, 10.271], [-9.901, 3.978, 10.271], [-9.901, -1.692, 10.271], [-2.749, 8.496, 9.84], [-2.749, 2.826, 9.84], [-8.247, 2.826, 9.84], [-8.247, -2.845, 9.84], [-5.498, -0.009, 9.84], [-5.498, 5.661, 9.84], [-0.001, 11.331, 9.84], [-0.001, 5.661, 9.84], [-1.65, 10.178, 9.361], [-1.65, 4.507, 9.361], [-7.147, 4.507, 9.361], [-7.147, -1.163, 9.361], [-1.101, 7.342, 9.36], [-1.101, 1.672, 9.36], [-6.598, 1.672, 9.36], [-6.598, 7.342, 9.36], [-2.634, 5.959, 7.794], [-2.634, 0.289, 7.794], [-8.132, 0.289, 7.794], [-8.132, 5.959, 7.794], [-0.117, 8.794, 7.794], [-0.117, 3.124, 7.794], [-5.614, 3.124, 7.794], [-5.614, -2.546, 7.794], [-3.335, 8.29, 7.878], [-3.335, 2.62, 7.878], [-8.832, 2.62, 7.878], [-8.832, -3.05, 7.878], [-4.914, -0.215, 7.878], [-4.914, 5.455, 7.878], [-10.412, 5.455, 7.878], [-10.412, -0.215, 7.878], [-1.174, 7.276, 6.255], [-1.174, 1.606, 6.255], [-6.672, 1.606, 6.255], [-6.672, 7.276, 6.255], [-1.578, 10.112, 6.255], [-1.578, 4.441, 6.255], [-7.075, 4.441, 6.255], [-7.075, -1.229, 6.255], [-5.401, 0.029, 5.933], [-5.401, 5.699, 5.933], [-10.898, 5.699, 5.933], [-10.898, 0.029, 5.933], [-2.848, 8.534, 5.933], [-2.848, 2.864, 5.933], [-8.346, 2.864, 5.933], [-8.346, -2.806, 5.933], [-4.482, -1.727, 5.5], [-4.482, 3.944, 5.5], [-9.98, 3.944, 5.5], [-9.98, -1.727, 5.5], [-3.767, 6.779, 5.5], [-3.767, 1.109, 5.5], [-9.265, 1.109, 5.5], [-9.265, -4.562, 5.5], [-6.485, 4.225, 22.605], [-8.078, 8.175, 21.988], [-11.137, 5.067, 22.074], [-14.3, 1.755, 22.431], [-9.753, 12.429, 22.531], [-12.978, 9.131, 22.526], [-4.983, 11.545, 22.221], [-5.916, 6.84, 23.986], [-7.554, 10.624, 23.71], [-10.773, 7.496, 23.828], [-13.703, 4.366, 23.774], [-9.06, 3.549, 24.127], [-12.252, 11.58, 24.165], [-4.446, 13.872, 24.161], [-3.732, 5.383, 26.649], [-5.302, 9.433, 26.649], [-8.444, 6.193, 26.649], [-11.585, 2.953, 26.649], [-6.873, 13.483, 26.649], [-10.015, 10.243, 26.649], [-13.156, 7.003, 26.649], [-6.35, 4.573, 28.262], [-7.92, 8.623, 28.262], [-11.062, 5.383, 28.262], [-14.203, 2.143, 28.262], [-9.491, 12.673, 28.262], [-12.632, 9.433, 28.262], [-4.779, 11.863, 28.262], [-5.826, 7.003, 30.66], [-7.397, 11.053, 30.66], [-10.538, 7.813, 30.66], [-13.68, 4.573, 30.66], [-8.968, 3.763, 30.66], [-12.109, 11.863, 30.66], [-4.255, 14.293, 30.66], [-3.732, 5.383, 32.273], [-5.302, 9.433, 32.273], [-8.444, 6.193, 32.273], [-11.585, 2.953, 32.273], [-6.873, 13.483, 32.273], [-10.015, 10.243, 32.273], [-13.156, 7.003, 32.273]]}, "structure_relaxed_by_DFT": {"cell_angstrom": [[0.0, 11.341, 0.0], [-10.995, -5.67, 0.0], [0.0, 0.0, 37.773]], "elements": ["Ca", "Ca", "Ca", "Ca", "Ca", "Ca", "Ca", "Ca", "O", "O", "O", "O", "O", "O", "O", "O", "O", "O", "O", "O", "O", "O", "O", "O", "Sn", "Sn", "Sn", "Sn", "Sn", "Sn", "Sn", "Sn", "O", "O", "O", "O", "O", "O", "O", "O", "Ca", "Ca", "Ca", "Ca", "Ca", "Ca", "Ca", "Ca", "O", "O", "O", "O", "O", "O", "O", "O", "O", "O", "O", "O", "O", "O", "O", "O", "Sn", "Sn", "Sn", "Sn", "Sn", "Sn", "Sn", "Sn", "O", "O", "O", "O", "O", "O", "O", "O", "Ca", "Ca", "Ca", "Ca", "Ca", "Ca", "Ca", "Ca", "O", "O", "O", "O", "O", "O", "O", "O", "O", "O", "O", "O", "O", "O", "O", "O", "Sn", "Sn", "Sn", "Sn", "Sn", "Sn", "Sn", "Sn", "O", "O", "O", "O", "O", "O", "O", "O", "Ca", "Ca", "Ca", "Ca", "Ca", "Ca", "Ca", "Ca", "O", "O", "O", "O", "O", "O", "O", "O", "O", "O", "O", "O", "O", "O", "O", "O", "Sn", "Sn", "Sn", "Sn", "Sn", "Sn", "Sn", "Sn", "O", "O", "O", "O", "O", "O", "O", "O", "Bi", "Bi", "Bi", "Bi", "Bi", "Bi", "Bi", "Bi", "Bi", "Bi", "Bi", "Bi", "Bi", "Bi", "Bi", "Bi", "Bi", "Bi", "Bi", "Bi", "Bi", "Bi", "Bi", "Bi", "Bi", "Bi", "Bi", "Bi", "Bi", "Bi", "Bi", "Bi", "Bi", "Bi", "Bi", "Bi", "Bi", "Bi", "Bi", "Bi", "Bi", "Bi"], "positions_angstrom": [[-2.703, -0.351, 19.522], [-2.692, 5.329, 19.52], [-8.152, 5.266, 19.532], [-8.152, -0.265, 19.539], [-5.508, 8.122, 19.517], [-5.572, 2.504, 19.528], [-0.103, 8.117, 19.536], [-0.159, 2.522, 19.519], [-2.258, 8.749, 19.663], [-2.343, 3.057, 19.653], [-7.738, 3.033, 19.646], [-7.688, -2.546, 19.733], [-0.544, 5.876, 19.647], [-0.55, 0.273, 19.69], [-5.989, 0.257, 19.655], [-5.998, 5.896, 19.66], [-3.813, 6.784, 18.118], [-3.796, 1.088, 18.082], [-9.32, 1.112, 18.118], [-9.307, -4.538, 18.216], [-4.451, -1.727, 18.119], [-4.485, 3.929, 18.072], [-9.953, 3.957, 18.169], [-9.929, -1.721, 18.181], [-2.752, 8.504, 17.714], [-2.783, 2.827, 17.693], [-8.268, 2.827, 17.713], [-8.262, -2.835, 17.751], [-5.498, -0.004, 17.708], [-5.509, 5.664, 17.711], [-10.986, 5.675, 17.741], [-10.998, -0.016, 17.718], [-1.69, 10.243, 17.284], [-1.702, 4.549, 17.266], [-7.222, 4.577, 17.274], [-7.212, -1.105, 17.308], [-1.061, 7.395, 17.267], [-1.046, 1.743, 17.297], [-6.571, 1.717, 17.252], [-6.562, 7.419, 17.309], [-2.68, 5.988, 15.728], [-2.684, 0.306, 15.734], [-8.176, 0.316, 15.736], [-8.173, 5.99, 15.714], [-0.088, 8.829, 15.731], [-0.08, 3.141, 15.721], [-5.582, 3.154, 15.728], [-5.577, -2.527, 15.736], [-3.32, 8.295, 15.736], [-3.329, 2.607, 15.722], [-8.833, 2.621, 15.737], [-8.819, -3.056, 15.759], [-4.94, -0.233, 15.732], [-4.943, 5.469, 15.734], [-10.424, 5.465, 15.756], [-10.427, -0.236, 15.744], [-1.084, 7.37, 14.192], [-1.087, 1.697, 14.192], [-6.584, 1.7, 14.188], [-6.587, 7.37, 14.196], [-1.664, 10.204, 14.197], [-1.672, 4.535, 14.188], [-7.167, 4.535, 14.188], [-7.17, -1.135, 14.196], [-5.501, 0.001, 13.769], [-5.5, 5.673, 13.767], [-10.996, -5.667, 13.776], [-10.998, 0.001, 13.774], [-2.752, 8.508, 13.769], [-2.754, 2.835, 13.765], [-8.251, 2.836, 13.771], [-8.251, -2.83, 13.778], [-4.415, -1.696, 13.336], [-4.417, 3.975, 13.34], [-9.915, 3.976, 13.344], [-9.917, -1.701, 13.345], [-3.834, 6.81, 13.34], [-3.836, 1.137, 13.336], [-9.333, 1.136, 13.343], [-9.329, -4.533, 13.35], [-2.827, -0.307, 11.799], [-2.827, 5.364, 11.799], [-8.324, 5.364, 11.799], [-8.324, -0.307, 11.799], [-5.42, 8.199, 11.799], [-5.42, 2.528, 11.799], [-10.917, 2.528, 11.799], [-10.917, -3.142, 11.799], [-2.176, 8.724, 11.799], [-2.176, 3.053, 11.799], [-7.674, 3.053, 11.799], [-7.674, -2.617, 11.799], [-0.573, 5.888, 11.799], [-0.573, 0.218, 11.799], [-6.07, 0.218, 11.799], [-6.07, 5.888, 11.799], [-3.844, 6.813, 10.271], [-3.844, 1.143, 10.271], [-9.342, 1.143, 10.271], [-9.342, -4.527, 10.271], [-4.403, -1.692, 10.271], [-4.403, 3.978, 10.271], [-9.901, 3.978, 10.271], [-9.901, -1.692, 10.271], [-2.749, 8.496, 9.84], [-2.749, 2.826, 9.84], [-8.247, 2.826, 9.84], [-8.247, -2.845, 9.84], [-5.498, -0.009, 9.84], [-5.498, 5.661, 9.84], [-0.001, 11.331, 9.84], [-0.001, 5.661, 9.84], [-1.65, 10.178, 9.361], [-1.65, 4.507, 9.361], [-7.147, 4.507, 9.361], [-7.147, -1.163, 9.361], [-1.101, 7.342, 9.36], [-1.101, 1.672, 9.36], [-6.598, 1.672, 9.36], [-6.598, 7.342, 9.36], [-2.634, 5.959, 7.794], [-2.634, 0.289, 7.794], [-8.132, 0.289, 7.794], [-8.132, 5.959, 7.794], [-0.117, 8.794, 7.794], [-0.117, 3.124, 7.794], [-5.614, 3.124, 7.794], [-5.614, -2.546, 7.794], [-3.335, 8.29, 7.878], [-3.335, 2.62, 7.878], [-8.832, 2.62, 7.878], [-8.832, -3.05, 7.878], [-4.914, -0.215, 7.878], [-4.914, 5.455, 7.878], [-10.412, 5.455, 7.878], [-10.412, -0.215, 7.878], [-1.174, 7.276, 6.255], [-1.174, 1.606, 6.255], [-6.672, 1.606, 6.255], [-6.672, 7.276, 6.255], [-1.578, 10.112, 6.255], [-1.578, 4.441, 6.255], [-7.075, 4.441, 6.255], [-7.075, -1.229, 6.255], [-5.401, 0.029, 5.933], [-5.401, 5.699, 5.933], [-10.898, 5.699, 5.933], [-10.898, 0.029, 5.933], [-2.848, 8.534, 5.933], [-2.848, 2.864, 5.933], [-8.346, 2.864, 5.933], [-8.346, -2.806, 5.933], [-4.482, -1.727, 5.5], [-4.482, 3.944, 5.5], [-9.98, 3.944, 5.5], [-9.98, -1.727, 5.5], [-3.767, 6.779, 5.5], [-3.767, 1.109, 5.5], [-9.265, 1.109, 5.5], [-9.265, -4.562, 5.5], [-6.435, 4.295, 22.53], [-8.1, 8.173, 22.116], [-11.118, 5.054, 22.323], [-14.32, 1.844, 22.415], [-9.692, 12.452, 22.486], [-12.86, 9.142, 22.512], [-4.872, 11.547, 22.364], [-5.9, 6.854, 24.027], [-7.543, 10.679, 23.793], [-10.654, 7.572, 23.965], [-13.71, 4.357, 23.979], [-9.002, 3.564, 24.12], [-12.227, 11.647, 24.099], [-4.383, 13.99, 24.133], [-3.709, 5.336, 26.476], [-5.28, 9.386, 26.476], [-8.421, 6.146, 26.476], [-11.563, 2.906, 26.476], [-6.851, 13.436, 26.476], [-9.992, 10.196, 26.476], [-13.134, 6.956, 26.476], [-6.327, 4.526, 28.089], [-7.898, 8.576, 28.089], [-11.039, 5.336, 28.089], [-14.181, 2.096, 28.089], [-9.468, 12.626, 28.089], [-12.61, 9.386, 28.089], [-4.756, 11.816, 28.089], [-5.803, 6.956, 30.487], [-7.374, 11.006, 30.487], [-10.516, 7.766, 30.487], [-13.657, 4.526, 30.487], [-8.945, 3.716, 30.487], [-12.086, 11.816, 30.487], [-4.233, 14.246, 30.487], [-3.709, 5.336, 32.1], [-5.28, 9.386, 32.1], [-8.421, 6.146, 32.1], [-11.563, 2.906, 32.1], [-6.851, 13.436, 32.1], [-9.992, 10.196, 32.1], [-13.134, 6.956, 32.1]]}, "run_times": ["search of a film's placings with PET-MAD (202 atoms): 133 s on 16 vCPUs (Intel Xeon).", "r²SCAN+rVV10 relaxation of a slab (202 atoms): 994 s on 60 vCPUs (AMD EPYC).", "r²SCAN+rVV10 relaxation of a slab, 4 runs (42 to 160 atoms): 68 to 968 s each on 16 vCPUs (AMD EPYC, Intel Xeon).", "r²SCAN+rVV10 levels of a slab (202 atoms): 181 s on 60 vCPUs (AMD EPYC)."]}